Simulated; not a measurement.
{"formula": "V2O5", "space_group": "C2/m", "property": "point defect", "of": {"defect": "Ni on V's site"}, "method": {"name": "r²SCAN+rVV10 supercell at one k-point, searched from several starting structures in PBEsol, corrected for its size, and set against HSE06's band edges", "program": "VASP 6.6.1, with our DFT code for the band edges and the permittivity, and pydefect 0.10.1 for the correction", "known_error": "Twenty-nine levels of Ti to Cu, nearly all in tetrahedral semiconductors, were 0.2 eV from measured ones on average, but both in gaps of over 3.5 eV were 0.8 too high; formation energies were 0.5 eV off for Schottky and Frenkel pairs, nearly all in halides, and a like calculation of neutral oxygen vacancies was 0.8 eV off."}, "notes": ["Charges from +3 to −3 were calculated, in a supercell of 70 atoms whose images lie 10.4 Å apart. There, at one mean-value k-point, away from Γ, VASP relaxed 34 defect structures with PBEsol, and then, with r²SCAN+rVV10, the best at each charge that the defect held. A relaxation stops, often at its first step in the second functional, once it is predicted to gain under 4 meV more in the first or 8 meV in the second, and that gain is counted. One that runs out of steps may have up to 50 meV left. The size correction (after Kumagai and Oba) uses a static permittivity of 5 to 25 by axis.", "Where Ni has a partly filled d or f shell, its levels are less sure, since r²SCAN misplaces such a shell.", "The remaining notes are on the crystal's structure and ground state.", "The gap in r²SCAN+rVV10 is typically 20 to 30% too narrow, by our tests."], "caution": "Some of these results are doubtful; see the notes after them.", "structure": {"cell": {"a": 11.509, "b": 3.539, "c": 4.241, "beta": 90.38}, "sites": [["V", "4i", 0.1483, 0, 0.1091], ["O", "2a", 0, 0, 0], ["O", "4i", 0.1467, 0, 0.4811], ["O", "4i", 0.3186, 0, 0.9988]], "relaxed_in": "r²SCAN+rVV10", "starting_structure": "a calculated one from the Materials Project"}, "values": {"host_band_gap_eV": 3.14, "stable_charges": [3, 2, -1, -2], "further_charges_may_be_stable": true, "transition_levels": [{"charges": "+3/+2", "above_valence_band_eV": 0.49, "below_conduction_band_eV": 2.64}, {"charges": "+2/-1", "above_valence_band_eV": 1.97, "below_conduction_band_eV": 1.17}, {"charges": "-1/-2", "above_valence_band_eV": 2.74, "below_conduction_band_eV": 0.4}], "formation_energy_with_fermi_level_at_valence_band_top_eV": {"+3": -0.67, "+2": -0.17, "+1": 1.83, "0": 3.94, "-1": 5.74, "-2": 8.48}, "formation_energy_with_fermi_level_in_mid_gap_eV": 2.96, "growth_for_these_energies": {"chemical_potentials_from_elements_at_0_K_eV": {"Ni": -2.04, "V": -6.04}, "in_equilibrium_with": ["solid V₃O₇ from the Materials Project", "solid NiV₂O₆ from the Materials Project"]}, "unpaired_electrons": {"+3": 2, "+2": 1, "-1": 4, "-2": 1}, "capture_of_a_carrier": {"charge_before": 1, "captures": "hole", "zero_phonon_line_eV": 2.01, "relaxation_energy_eV": 1.31, "mean_phonon_energy_meV": 53, "huang_rhys_factor": null, "classical_barrier_to_nonradiative_capture_eV": 0.09, "emission_peak_if_radiative_eV": null, "emission_width_at_300_K_eV": null}}, "ground_state": {"method": "r²SCAN+rVV10", "program": "our DFT code", "energy_above_hull_meV_per_atom": 15, "magnetic_order": "none"}, "notes_on_the_results": {"notes": ["Aligned by the mean electrostatic potential, HSE06's valence-band top lies 0.67 eV below r²SCAN+rVV10's, and its conduction-band bottom 0.59 eV above r²SCAN+rVV10's, whose gap is 1.87 eV with the supercell's settings. Unless it is said below, a deep level stays put while those edges move, so its depth changes by that edge's shift.", "The level (+2/−1) takes more than one electron at once (negative U), and there the charge +1 lies 0.03 eV higher and 0 lies 0.17 eV higher.", "At a charge of −2, with one unpaired electron and 84% of the atoms' spin on one Ni and one O, it has 5 O at 1.83 to 2.14 Å, where V had 5 O at 1.58 to 2.02 Å. At a charge of −1, with four unpaired electrons and 82% of the atoms' spin on one Ni and one O, it has 5 O at 1.67 to 1.99 Å, where V had 5 O at 1.58 to 2.02 Å. At a charge of +2, with one unpaired electron and 89% of the atoms' spin on two O and one Ni, it has 6 O at 1.82 to 2.03 Å, where V had 5 O at 1.58 to 2.02 Å, and lies 0.7 Å off the site, and one O atom has moved 1.2 Å towards the defect's site. At a charge of +3, with two unpaired electrons and 82% of the atoms' spin on four O and one Ni, it has 6 O at 1.81 to 1.99 Å, where V had 5 O at 1.58 to 2.02 Å, and lies 0.7 Å off the site, and one O atom has moved 1.6 Å towards the defect's site.", "By these energies the crystal can't form from O₂ at 1000 K and 1 bar (−1.10 eV for O), so the growth that needs the least of that gas is taken, whether or not it is the best.", "At a charge of +1 the defect can capture a hole from the valence-band top, which frees 2.01 eV. The atoms then move, by 6.5 amu^½ Å in mass-weighted distance, and give 1.31 eV to phonons, so the emission peaks at 0.69 eV. Of that relaxation, 0.27 eV is the correction for the cell's size, mostly for the ions' polarisation beyond it. The motion and its forces are only those within the cell. By the forces that set off that motion, the phonons' mean energy is 53 meV, and so the Huang–Rhys factor is 25. That makes the band 0.62 eV wide at half its height in the cold, and 0.71 eV at 300 K. The two states' parabolas cross 0.09 eV up, which is the classical barrier to capture without light. Any error in HSE06's gap passes into these energies. This capture is at the level (+2/+1), 2.01 eV above the valence-band top and 1.13 eV below the conduction-band bottom. That isn't among the levels above, since the state at a charge of +1 misses being stable by 0.03 eV where it comes nearest. In that state, with two unpaired electrons and 90% of the atoms' spin on one Ni and two O, it has 5 O at 1.83 to 2.17 Å, where V had 5 O at 1.58 to 2.02 Å, and lies 0.4 Å off the site, and 2 O atoms have moved 0.8 to 0.9 Å off their sites. Stiff modes rule the phonons' mean energy, and far softer ones the atoms' motion, so that Huang–Rhys factor can't be trusted. This isn't the light of a transition within Ni's own d or f shells, which wasn't calculated. By these energies so much of what the capture frees goes to phonons that it would hardly give light, so its peak and width are only for information. The hole is taken from its band's edge, though by this method it first traps itself in this crystal, by 0.32 eV, which would lower the zero-phonon line by as much. In our tests in GaN, this method's emission peaks were 0.15 to 0.9 eV too low.", "With the Fermi level less than 0.22 eV above the valence-band top its energy is below zero, so it would form until it had pushed the Fermi level back.", "The level (+3/+2) lies inside r²SCAN's own valence band, and would leave the gap if it moved with that edge to HSE06's. The level (−1/−2) lies inside r²SCAN's own conduction band, and would leave the gap if it moved with that edge to HSE06's. Only the nearest neighbours are listed, so longer bonds may be left out. In such a compound of V, HSE06's gap may be too wide as well as too narrow, and the levels' depths err with it. The edges' error also passes into the formation energies of charged states, and of those with a shallow or localised carrier.", "The remaining notes are on the crystal's structure and ground state.", "The crystal's relaxation began in space group P-1 with 14 atoms in the primitive cell, and ended within 0.03 Å of the higher symmetry of space group C2/m.", "The crystal lies 15 meV per atom above another structure of this formula, one from our own calculations in space group P4/n."]}, "run_times": {"this_property": ["Our DFT code, r²SCAN single point, 2 runs (7 atoms): 4 s (120 k-points) and 8 s (480 k-points) on 4 vCPUs (AMD EPYC).", "Our DFT code, r²SCAN single point with band energies, 3 runs (7 atoms): from 4 s (192 k-points, bands at 4 k-points) to 7 s (120 k-points, bands at 165 k-points) on 4 vCPUs, summing to 16 s.", "Our DFT code, HSE06 single point with band energies (7 atoms, 120 k-points, bands at 3 k-points): 30 s on 16 vCPUs (AMD EPYC).", "Our DFT code, r²SCAN DFPT Γ-point phonons, permittivity and Born charges with their ground state (7 atoms, 200 k-points, further k-points of its own for the field's response): 40 s on 4 vCPUs (Intel Xeon 6975P-C).", "pydefect, finite-size charge corrections, 41 runs: 1 to 5 s each on 4 vCPUs, summing to 1.8 min.", "Its runs, timed or not, include those on the perfect crystal, and any on an element, but not those behind its hull of competing phases."]}}